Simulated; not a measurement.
{"formula": "B2AsP", "space_group": "P-4m2", "property": "point defect", "of": {"defect": "interstitial B"}, "method": {"name": "HSE06 supercell at one k-point, with the atoms held where r²SCAN left them after a search in PBEsol, and corrected for its size", "program": "VASP 6.6.1, with our DFT code for the band gap and the permittivities, and pydefect 0.10.1 for the correction"}, "notes": ["Each charge's spin was chosen at a k-point that splits degenerate levels, and in PBEsol unless another came close there, so a higher one may be the true one. Only its likeliest places were calculated, so a lower one may have been missed. Only the nearest neighbours are listed, so longer bonds may be left out.", "The remaining notes are on the crystal's structure and ground state.", "The gap in r²SCAN is typically 20 to 30% too narrow, by our tests."], "structure": {"cell": {"a": 3.293, "c": 4.661}, "sites": [["B", "2g", 0, 0.5, 0.2624], ["As", "1a", 0, 0, 0], ["P", "1c", 0.5, 0.5, 0.5]], "relaxed_in": "r²SCAN", "starting_structure": "a calculated one from the Alexandria database"}, "values": {"host_band_gap_eV": 1.8, "stable_charges": [1, 0, -1], "further_charges_may_be_stable": true, "transition_levels": [{"charges": "+1/0", "above_valence_band_eV": 0.71, "below_conduction_band_eV": 1.09}, {"charges": "0/-1", "above_valence_band_eV": 1.18, "below_conduction_band_eV": 0.63}]}, "ground_state": {"method": "r²SCAN", "program": "our DFT code", "energy_above_hull_meV_per_atom": 29, "magnetic_order": "none"}, "notes_on_the_results": {"notes": ["Charges from +3 to −3 were calculated, in a supercell of 68 atoms whose images lie 9.9 Å apart. There, at one mean-value k-point, away from Γ, VASP relaxed about 49 defect structures with PBEsol, and then, with r²SCAN, the best at each charge that the defect held. A relaxation stops, often at its first step in the second functional, once it is predicted to gain under 4 meV more in the first or 8 meV in the second, and that gain is counted. One that runs out of steps may have up to 50 meV left. The size correction (after Kumagai and Oba) uses a static permittivity of 9.1 to 9.2 by axis.", "VASP then ran HSE06 on three of the defect's structures and on the perfect cell, with the atoms held. Those are the states that were stable in r²SCAN or might become so, and the hybrid hasn't tested any other charge. The valence-band top is the perfect cell's highest level, moved by r²SCAN's step from its k-point to the true top, and the gap of 1.8 eV is HSE06's by our DFT code.", "As the Fermi level rises through the gap, the defect's charge goes from +1 to 0, then −1. (+1/0) lies 0.71 eV above the valence-band top and 1.09 eV below the conduction-band bottom. (0/−1) lies 1.18 eV above the valence-band top and 0.63 eV below the conduction-band bottom.", "Counting from the valence-band top, the study from r²SCAN's energies, in the same gap, has (+1/0) at 0.70 eV; (0/−1) at 1.25 eV.", "At a charge of +1, it has 1 B at 1.50 Å and 1 P at 1.81 Å, and one B atom has moved 0.7 Å away from it. At a charge of 0, with one unpaired electron and 52% of the atoms' spin on one P, it has 2 B at 1.64 to 1.67 Å and 1 P at 1.77 Å, and one P atom has moved 0.8 Å away from it. At a charge of −1, it has 2 B at 1.66 Å and 1 P at 1.80 Å, and one P atom has moved 0.9 Å away from it.", "The search started with this B in the crystal's open spaces, in a bond, and sharing a site with an atom of each element, though the outermost charges may have begun only in the open spaces. Where that left a charge with several likely forms, r²SCAN relaxed each, and chose among them. A lower form that none of the starts leads to isn't ruled out."], "on_the_method": {"known_error": "This sort of defect wasn't checked systematically, but donors' levels deeper than 0.1 eV were 0.3 eV from measured ones on average, and anion vacancies' 0.5 eV."}}, "run_times": {"this_property": ["Our DFT code, r²SCAN single point (4 atoms, 245 k-points): 5 s on 4 vCPUs (Intel Xeon).", "Our DFT code, HSE06 single point with band energies (4 atoms, 256 k-points, bands at 3 k-points): 16 s on 16 vCPUs (Intel Xeon).", "Our DFT code, r²SCAN single point with band energies (4 atoms, 567 k-points, bands at 4 k-points): 7 s on 4 vCPUs (Intel Xeon).", "Our DFT code, r²SCAN DFPT Γ-point phonons, permittivity and Born charges with their ground state (4 atoms, 490 k-points, 1,690-point k-mesh for the density and further k-points of its own for the field's response): 53 s on 4 vCPUs (AMD EPYC).", "pydefect, finite-size charge corrections, 58 runs: 2 to 6 s each on 4 vCPUs, summing to 2.6 min.", "Its runs, timed or not, include those on the perfect crystal, and the semilocal search for the defect's structures."]}}